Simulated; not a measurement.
{"material": "K₀.₅Na₀.₅NbO₃/BaHf₀.₇₅Ti₀.₂₅O₃ on PrScO₃(001)", "family": "junctions of perovskite oxides", "design": {"substrate": "PrScO3", "face": "001", "first": "K0.5Na0.5NbO3", "second": "BaHf0.75Ti0.25O3"}, "junction": "K₀.₅Na₀.₅NbO₃/BaHf₀.₇₅Ti₀.₂₅O₃ on PrScO₃(001)", "structure": "perovskite", "substrate": "PrScO₃", "face": "(001)", "method": {"program": "dft", "version": "0.2.0 for most permittivities and relaxations of superlattices", "settings": "PAW at 520 eV. Each layer is relaxed in r²SCAN as a strained bulk crystal. Its band edges are those of a dielectric-dependent hybrid, which is PBE0 with its share of exact exchange set once to the inverse of the layer's electronic permittivity in r²SCAN. r²SCAN adds the shifts from a finer k-mesh and from spin–orbit coupling. The potentials at the atoms of an r²SCAN superlattice line up the two layers, whose middles are held while the interfaces relax, and the barriers are the mean of its two interfaces'."}, "check_against_measurements": {"summary": "The barrier for holes was compared with five measured junctions (Schafranek et al., 2011; Treske et al., 2015; Baniecki et al., 2017; Kim et al., 2019; Hoffmann et al., 2026), which are too few for a verdict. Two of the five are photoemission values that their authors think 0.3 and 0.4 eV too small, and two more junctions were left out since laboratories disagree. Its mean error was 0.58 eV in a value, more than the measured values' mean size of 0.34 eV, and 0.43 eV in a change between two junctions, which beats predicting no change (0.73 eV) only through one of the five. Two barriers calculated as 1.1 eV were measured as 0.16 and 0.30 eV, and one calculated as −0.54 eV as 0.15 eV. HSE06, which hadn't been chosen beforehand, did better on the same five, with 0.37 eV in a value and 0.16 eV in a change. The barrier for electrons did worse than predicting no change, with a mean error of 1.2 eV on six junctions, whose values were derived from valence offsets and gaps, or from tunnelling fits that their authors call underestimates (Kim et al., 2017 and 2019; Cho et al., 2021). Alloys and the gaps are unchecked.", "properties": {"barrier for holes": {"bar": "missed, with too few cases, an error in a change of 0.43 eV, against a bar of 0.35 and 0.73 for predicting no change, and an error in a value of 0.58 eV, against a bar of 0.17", "least_change_taken_as_resolved": "0.75 eV"}}, "failed": {"barrier for electrons": "an error in a change of 0.83 eV, against a bar of 0.13 and 0.27 for predicting no change"}}, "warnings": "An alloy is one small ordered cell, the interfaces are undoped, and the atoms don't vibrate. Whether a layer could be grown, or would relax its strain, separate or take another structure, is untested. Each bulk layer keeps a centre of inversion, so a ferroelectric is calculated unpolarised. The superlattice's free planes can polarise. In five junctions with a titanate, barring their moves in the plane changed the r²SCAN line-up by up to 0.05 eV. Relaxed in the DFT code's r²SCAN, eleven alloys' lattice constants lay from 0.1% below to 0.8% above the interpolated ones, so an alloy's strains can be out by that much. Two B cations in equal amounts are in rock-salt order, whose gap may be far from a random alloy's. The layers share an AO plane at one interface and a BO₂ plane at the other, and the barriers are the mean of the two. Those planes leave no charge even where the cations' valences differ, so any electron gas is left out.", "definitions": "The barrier for electrons is the second layer's conduction edge less the first's, and that for holes is the first's valence edge less the second's. Of the four methods, the last is the result, and the only one that the check against measurements speaks of. The substrate only sets the lattice in the plane. Strain is positive under tension, against a lattice that in an alloy is interpolated linearly between calculated ones.", "barriers_from_the_first_layer_into_the_second_eV": {"r²SCAN": {"electrons": 0.924, "holes": 0.21}, "HSE06": {"electrons": 1.112, "holes": 0.259}, "dielectric-dependent hybrid": {"electrons": 1.18, "holes": 0.469}, "that hybrid with spin–orbit coupling": {"electrons": 1.211, "holes": 0.447}}, "calculated_alignment": "straddling (type I)", "layers": [{"material": "K₀.₅Na₀.₅NbO₃", "is_an_ordered_model_of_an_alloy": true, "strains_along_the_cell_vectors_in_the_plane_percent": [2.44, 2.44], "principal_strains_in_the_plane_percent": [2.44, 2.44], "strain_along_the_growth_percent": 0.24, "mean_bonds_A": {"Nb–O": 2.004}, "mean_B_O_B_angles_degrees": {"in the plane": 179.0, "across the plane": 179.8}, "electronic_permittivity_r2scan": 5.68, "share_of_exact_exchange": 0.176, "orbitals_of_the_edges_r2scan": {"valence": {"O 2p": 0.999}, "conduction": {"Nb 4d": 0.999}}, "gap_eV": {"r²SCAN": 1.913, "HSE06": 2.787, "dielectric-dependent hybrid": 2.912, "that hybrid with spin–orbit coupling": 2.875}, "structure_before_relaxing_A": {"symbols": ["O", "O", "O", "O", "O", "O", "O", "O", "O", "O", "O", "O", "Nb", "Nb", "Nb", "Nb", "K", "Na", "K", "Na"], "cell": [[5.708, 0.0, 0.0], [0.0, 5.708, 0.0], [0.0, 0.0, 7.766807]], "positions": [[1.2843, 1.5697, -0.19417], [4.1383, 1.2843, 0.19417], [1.5697, 4.4237, -0.19417], [4.4237, 4.1383, 0.19417], [0.2854, 0.0, 1.941702], [2.5686, 2.854, 1.941702], [1.2843, 1.5697, 4.077574], [4.1383, 1.2843, 3.689233], [1.5697, 4.4237, 4.077574], [4.4237, 4.1383, 3.689233], [-0.2854, 0.0, 5.825105], [3.1394, 2.854, 5.825105], [0.0, 0.0, 0.0], [2.854, 2.854, 0.0], [0.0, 0.0, 3.883403], [2.854, 2.854, 3.883403], [2.854, 0.0, 1.941702], [0.0, 2.854, 1.941702], [2.854, 0.0, 5.825105], [0.0, 2.854, 5.825105]]}, "structure_after_relaxing_A": {"symbols": ["O", "O", "O", "O", "O", "O", "O", "O", "O", "O", "O", "O", "Nb", "Nb", "Nb", "Nb", "K", "Na", "K", "Na"], "cell": [[5.708, 0.0, 0.0], [0.0, 5.708, 0.0], [0.0, 0.0, 7.898925]], "positions": [[1.414346, 1.439655, 7.895996], [4.293281, 1.439281, 0.002421], [1.414719, 4.268719, 7.896504], [4.293654, 4.268345, 0.002929], [0.003514, 0.000169, 1.974731], [2.849129, 2.853726, 1.974731], [1.414346, 1.439655, 3.952391], [4.293281, 1.439281, 3.947041], [1.414719, 4.268719, 3.951884], [4.293654, 4.268345, 3.946534], [5.704486, -0.000169, 5.924194], [2.858871, 2.854274, 5.924194], [-0.0, -0.0, 0.0], [2.854, 2.854, 0.0], [-0.0, -0.0, 3.949462], [2.854, 2.854, 3.949462], [2.85402, 0.000104, 1.974731], [0.001792, 2.855142, 1.974731], [2.85398, -0.000104, 5.924194], [-0.001792, 2.852858, 5.924194]]}}, {"material": "BaHf₀.₇₅Ti₀.₂₅O₃", "is_an_ordered_model_of_an_alloy": true, "strains_along_the_cell_vectors_in_the_plane_percent": [-2.31, -2.31], "principal_strains_in_the_plane_percent": [-2.31, -2.31], "strain_along_the_growth_percent": 1.57, "mean_bonds_A": {"Hf–O": 2.071, "Ti–O": 1.987}, "mean_B_O_B_angles_degrees": {"in the plane": 172.0, "across the plane": 180.0}, "electronic_permittivity_r2scan": 4.69, "share_of_exact_exchange": 0.213, "orbitals_of_the_edges_r2scan": {"valence": {"O 2p": 1.0}, "conduction": {"O 2p": 0.017, "Hf 5d": 0.241, "Ti 3d": 0.738}}, "gap_eV": {"r²SCAN": 3.047, "HSE06": 4.158, "dielectric-dependent hybrid": 4.561, "that hybrid with spin–orbit coupling": 4.534}, "structure_before_relaxing_A": {"symbols": ["O", "O", "O", "O", "O", "O", "O", "O", "O", "O", "O", "O", "Hf", "Hf", "Hf", "Ti", "Ba", "Ba", "Ba", "Ba"], "cell": [[5.708, 0.0, 0.0], [0.0, 5.708, 0.0], [0.0, 0.0, 8.379708]], "positions": [[1.2843, 1.5697, -0.209499], [4.1383, 1.2843, 0.209499], [1.5697, 4.4237, -0.209499], [4.4237, 4.1383, 0.209499], [0.285391, 0.0, 2.094927], [2.568609, 2.854, 2.094927], [1.2843, 1.5697, 4.399353], [4.1383, 1.2843, 3.980355], [1.5697, 4.4237, 4.399353], [4.4237, 4.1383, 3.980355], [-0.285391, 0.0, 6.284781], [3.139391, 2.854, 6.284781], [0.0, 0.0, 0.0], [2.854, 2.854, 0.0], [0.0, 0.0, 4.189854], [2.854, 2.854, 4.189854], [2.854, 0.0, 2.094927], [0.0, 2.854, 2.094927], [2.854, 0.0, 6.284781], [0.0, 2.854, 6.284781]]}, "structure_after_relaxing_A": {"symbols": ["O", "O", "O", "O", "O", "O", "O", "O", "O", "O", "O", "O", "Hf", "Hf", "Hf", "Ti", "Ba", "Ba", "Ba", "Ba"], "cell": [[5.708, 0.0, 0.0], [0.0, 5.708, 0.0], [6.1e-05, -3.9e-05, 8.393005]], "positions": [[1.253227, 1.602697, 8.393454], [4.105271, 1.253174, -0.000271], [1.602791, 4.454787, 8.393276], [4.454834, 4.105265, -0.000449], [-0.000307, -0.000157, 2.112314], [2.854404, 2.854102, 2.159328], [1.492011, 1.441338, 4.1961], [4.266657, 1.491946, 4.196709], [1.441405, 4.216016, 4.196296], [4.216051, 4.266624, 4.196906], [5.708368, 0.000118, 6.280691], [2.853657, 2.853859, 6.233677], [0.0, -0.0, -0.0], [2.854, 2.854, -0.0], [3.1e-05, -1.9e-05, 4.196503], [2.854031, 2.853981, 4.196503], [2.854076, 4e-06, 2.147256], [3.6e-05, 2.854009, 2.147272], [2.853986, -4.3e-05, 6.245749], [2.6e-05, 2.853953, 6.245734]]}}], "superlattice": {"thicknesses_A": {"BaHf₀.₇₅Ti₀.₂₅O₃": 23.1, "K₀.₅Na₀.₅NbO₃": 25.7}, "atoms_held": [1, 3, 6, 8, 11, 14, 17, 20, 23, 26, 29, 31, 34, 36, 39, 42, 45, 48, 51, 53, 56, 59, 63, 66, 70, 73, 76, 79, 82, 85, 89, 92, 95, 98, 102, 105, 108, 111, 115, 118], "structure_before_relaxing_A": {"symbols": ["O", "O", "O", "O", "O", "O", "O", "O", "O", "O", "O", "O", "O", "O", "O", "O", "O", "O", "O", "O", "O", "O", "O", "O", "O", "O", "O", "O", "O", "O", "O", "O", "O", "Hf", "Hf", "Hf", "Hf", "Hf", "Hf", "Hf", "Hf", "Ti", "Ti", "Ti", "Ba", "Ba", "Ba", "Ba", "Ba", "Ba", "Ba", "Ba", "Ba", "Ba", "Ba", "O", "O", "O", "O", "O", "O", "O", "O", "O", "O", "O", "O", "O", "O", "O", "O", "O", "O", "O", "O", "O", "O", "O", "O", "O", "O", "O", "O", "O", "O", "O", "O", "O", "O", "O", "O", "O", "O", "O", "Nb", "Nb", "Nb", "Nb", "Nb", "Nb", "Nb", "Nb", "Nb", "Nb", "Nb", "Nb", "Nb", "K", "K", "K", "Na", "Na", "Na", "K", "K", "K", "K", "Na", "Na", "Na"], "cell": [[5.708, 0.0, 0.0], [0.0, 5.708, 0.0], [0.000168, -0.000107, 48.75227]], "positions": [[1.253166, 1.602736, 0.000449], [1.253227, 1.602697, 8.393454], [1.253288, 1.602658, 16.786459], [4.105332, 1.253135, 8.392734], [4.105393, 1.253096, 16.785739], [1.60273, 4.454826, 0.000271], [1.602791, 4.454787, 8.393276], [1.602852, 4.454748, 16.786281], [4.454895, 4.105226, 8.392556], [4.454956, 4.105187, 16.785561], [5.707693, 5.707843, 2.112314], [5.707754, 5.707804, 10.505319], [5.707815, 5.707765, 18.898324], [2.854404, 2.854102, 2.159328], [2.854465, 2.854063, 10.552333], [2.854526, 2.854024, 18.945338], [1.492011, 1.441338, 4.1961], [1.492072, 1.441299, 12.589105], [1.492133, 1.44126, 20.98211], [4.266657, 1.491946, 4.196709], [4.266718, 1.491907, 12.589714], [4.266779, 1.491868, 20.982719], [1.441405, 4.216016, 4.196296], [1.441466, 4.215977, 12.589301], [1.441527, 4.215938, 20.982306], [4.216051, 4.266624, 4.196906], [4.216112, 4.266585, 12.589911], [4.216173, 4.266546, 20.982916], [0.000368, 0.000118, 6.280691], [0.000429, 7.9e-05, 14.673696], [2.853657, 2.853859, 6.233677], [2.853718, 2.85382, 14.626682], [2.853779, 2.853781, 23.019687], [-0.0, -0.0, -0.0], [6.1e-05, 5.707961, 8.393005], [0.000122, 5.707922, 16.78601], [2.854061, 2.853961, 8.393005], [2.854122, 2.853922, 16.78601], [3.1e-05, 5.707981, 4.196503], [9.2e-05, 5.707942, 12.589508], [0.000153, 5.707903, 20.982513], [2.854031, 2.853981, 4.196503], [2.854092, 2.853942, 12.589508], [2.854153, 2.853903, 20.982513], [2.854076, 4e-06, 2.147256], [2.854137, 5.707965, 10.540261], [2.854198, 5.707926, 18.933266], [3.6e-05, 2.854009, 2.147272], [9.7e-05, 2.85397, 10.540277], [0.000158, 2.853931, 18.933282], [2.853986, 5.707957, 6.245749], [2.854047, 5.707918, 14.638754], [2.6e-05, 2.853953, 6.245734], [8.7e-05, 2.853914, 14.638739], [0.000148, 2.853875, 23.031744], [1.414514, 1.439548, 25.052566], [1.414514, 1.439548, 32.951491], [1.414514, 1.439548, 40.850416], [4.293449, 1.439174, 25.057916], [4.293449, 1.439174, 32.956841], [4.293449, 1.439174, 40.855766], [4.293281, 1.439281, 0.002421], [1.414887, 4.268612, 25.053074], [1.414887, 4.268612, 32.951999], [1.414887, 4.268612, 40.850924], [4.293822, 4.268238, 25.058424], [4.293822, 4.268238, 32.957349], [4.293822, 4.268238, 40.856274], [4.293654, 4.268345, 0.002929], [0.003682, 6.2e-05, 27.030226], [0.003682, 6.2e-05, 34.929151], [0.003682, 6.2e-05, 42.828076], [2.849297, 2.853619, 27.030226], [2.849297, 2.853619, 34.929151], [2.849297, 2.853619, 42.828076], [1.414514, 1.439548, 29.007886], [1.414514, 1.439548, 36.906811], [1.414514, 1.439548, 44.805736], [4.293449, 1.439174, 29.002536], [4.293449, 1.439174, 36.901461], [4.293449, 1.439174, 44.800386], [1.414887, 4.268612, 29.007379], [1.414887, 4.268612, 36.906304], [1.414887, 4.268612, 44.805229], [4.293822, 4.268238, 29.002029], [4.293822, 4.268238, 36.900954], [4.293822, 4.268238, 44.799879], [5.704654, 5.707724, 23.080764], [5.704654, 5.707724, 30.979689], [5.704654, 5.707724, 38.878614], [5.704654, 5.707724, 46.777539], [2.859039, 2.854167, 30.979689], [2.859039, 2.854167, 38.878614], [2.859039, 2.854167, 46.777539], [0.000168, 5.707893, 25.055495], [0.000168, 5.707893, 32.95442], [0.000168, 5.707893, 40.853345], [2.854168, 2.853893, 25.055495], [2.854168, 2.853893, 32.95442], [2.854168, 2.853893, 40.853345], [2.854, 2.854, 0.0], [0.000168, 5.707893, 29.004957], [0.000168, 5.707893, 36.903882], [0.000168, 5.707893, 44.802807], [2.854168, 2.853893, 29.004957], [2.854168, 2.853893, 36.903882], [2.854168, 2.853893, 44.802807], [2.854188, -3e-06, 27.030226], [2.854188, -3e-06, 34.929151], [2.854188, -3e-06, 42.828076], [0.00196, 2.855035, 27.030226], [0.00196, 2.855035, 34.929151], [0.00196, 2.855035, 42.828076], [2.854148, 5.707789, 23.080764], [2.854148, 5.707789, 30.979689], [2.854148, 5.707789, 38.878614], [2.854148, 5.707789, 46.777539], [5.706376, 2.852751, 30.979689], [5.706376, 2.852751, 38.878614], [5.706376, 2.852751, 46.777539]]}, "structure_after_relaxing_A": {"symbols": ["O", "O", "O", "O", "O", "O", "O", "O", "O", "O", "O", "O", "O", "O", "O", "O", "O", "O", "O", "O", "O", "O", "O", "O", "O", "O", "O", "O", "O", "O", "O", "O", "O", "Hf", "Hf", "Hf", "Hf", "Hf", "Hf", "Hf", "Hf", "Ti", "Ti", "Ti", "Ba", "Ba", "Ba", "Ba", "Ba", "Ba", "Ba", "Ba", "Ba", "Ba", "Ba", "O", "O", "O", "O", "O", "O", "O", "O", "O", "O", "O", "O", "O", "O", "O", "O", "O", "O", "O", "O", "O", "O", "O", "O", "O", "O", "O", "O", "O", "O", "O", "O", "O", "O", "O", "O", "O", "O", "O", "Nb", "Nb", "Nb", "Nb", "Nb", "Nb", "Nb", "Nb", "Nb", "Nb", "Nb", "Nb", "Nb", "K", "K", "K", "Na", "Na", "Na", "K", "K", "K", "K", "Na", "Na", "Na"], "cell": [[5.708, 0.0, 0.0], [0.0, 5.708, 0.0], [0.000168, -0.000107, 48.75227]], "positions": [[1.457202, 1.467233, 0.115723], [1.253227, 1.602697, 8.393454], [1.258785, 1.603313, 16.779771], [4.105332, 1.253135, 8.392734], [4.107893, 1.262125, 16.787877], [1.464482, 4.252337, 0.102152], [1.602791, 4.454787, 8.393276], [1.600019, 4.452886, 16.790129], [4.454895, 4.105226, 8.392556], [4.448751, 4.112442, 16.778872], [5.709077, 5.708876, 2.115771], [5.707754, 5.707804, 10.505319], [5.707574, 5.716736, 18.90359], [2.854473, 2.858135, 2.137591], [2.854465, 2.854063, 10.552333], [2.854851, 2.861065, 18.945796], [1.482126, 1.454964, 4.196117], [1.492072, 1.441299, 12.589105], [1.46695, 1.486625, 20.962039], [4.253184, 1.481327, 4.196047], [4.266718, 1.491907, 12.589714], [4.263733, 1.508261, 20.962244], [1.455508, 4.227154, 4.197768], [1.441466, 4.215977, 12.589301], [1.449482, 4.227791, 20.95958], [4.227164, 4.253486, 4.197809], [4.216112, 4.266585, 12.589911], [4.237313, 4.249186, 20.960827], [0.00054, 0.000916, 6.280991], [0.000429, 7.9e-05, 14.673696], [2.854074, 2.853856, 6.231477], [2.853718, 2.85382, 14.626682], [2.854501, 2.852106, 23.099316], [-0.00011, -0.014799, -0.002671], [6.1e-05, 5.707961, 8.393005], [5.3e-05, 5.711629, 16.798968], [2.854061, 2.853961, 8.393005], [2.854147, 2.857181, 16.753818], [9.8e-05, 5.707833, 4.189904], [9.2e-05, 5.707942, 12.589508], [0.000158, 5.721565, 21.000912], [2.853958, 2.854035, 4.202358], [2.854092, 2.853942, 12.589508], [2.854397, 2.864678, 20.886151], [2.854166, -0.002809, 2.136998], [2.854137, 5.707965, 10.540261], [2.853949, 5.713957, 18.962321], [0.000158, 2.851754, 2.128091], [9.7e-05, 2.85397, 10.540277], [0.000637, 2.861903, 18.933911], [2.854201, 5.708021, 6.240051], [2.854047, 5.707918, 14.638754], [0.000103, 2.854065, 6.239178], [8.7e-05, 2.853914, 14.638739], [0.000101, 2.893118, 22.974494], [1.402824, 1.417152, 25.058682], [1.414514, 1.439548, 32.951491], [1.424374, 1.467732, 40.853727], [4.305678, 1.41639, 25.059454], [4.293449, 1.439174, 32.956841], [4.28218, 1.464433, 40.858346], [4.248903, 1.463569, 0.117584], [1.411496, 4.242021, 25.064411], [1.414887, 4.268612, 32.951999], [1.410107, 4.291627, 40.846365], [4.298564, 4.241073, 25.064905], [4.293822, 4.268238, 32.957349], [4.30309, 4.288157, 40.849991], [4.248682, 4.248595, 0.10268], [0.001371, 0.024167, 27.045011], [0.003682, 6.2e-05, 34.929151], [0.003385, 0.079663, 42.819577], [2.853475, 2.851357, 27.042896], [2.849297, 2.853619, 34.929151], [2.851617, 2.893017, 42.824909], [1.421361, 1.458021, 29.012104], [1.414514, 1.439548, 36.906811], [1.434573, 1.464608, 44.776665], [4.28792, 1.458146, 29.009603], [4.293449, 1.439174, 36.901461], [4.282886, 1.471126, 44.773889], [1.404979, 4.285692, 29.013358], [1.414887, 4.268612, 36.906304], [1.408233, 4.276998, 44.812433], [4.303561, 4.285873, 29.01094], [4.293822, 4.268238, 36.900954], [4.295094, 4.283496, 44.809592], [5.708544, 5.700027, 23.096337], [5.705855, 5.765317, 30.981627], [5.704654, 5.707724, 38.878614], [5.707479, 5.828278, 46.710876], [2.8576, 2.865176, 30.988554], [2.859039, 2.854167, 38.878614], [2.856873, 2.844818, 46.799615], [0.000316, 5.837071, 25.085904], [0.000168, 5.707893, 32.95442], [0.001254, 5.524952, 40.855448], [2.854153, 2.988274, 25.012382], [2.854168, 2.853893, 32.95442], [2.855591, 2.687033, 40.849888], [2.854392, 2.84216, 0.005884], [0.000198, 5.523905, 29.024845], [0.000168, 5.707893, 36.903882], [0.001263, 5.510064, 44.798552], [2.854463, 2.680271, 28.989573], [2.854168, 2.853893, 36.903882], [2.856891, 2.683039, 44.781666], [2.854324, -0.02161, 27.035479], [2.854188, -3e-06, 34.929151], [2.854868, -0.095334, 42.821518], [-0.000391, 2.748553, 27.144976], [0.00196, 2.855035, 34.929151], [0.007574, 2.531125, 42.798083], [2.854387, 5.756161, 22.975998], [2.854278, 5.658759, 30.996745], [2.854148, 5.707789, 38.878614], [2.854707, 5.651448, 46.782908], [5.707478, 2.668286, 31.036277], [5.706376, 2.852751, 38.878614], [5.710043, 2.605339, 46.625595]]}}, "run_times": ["r²SCAN relaxation of a strained layer in the DFT code, 4 runs (20 atoms): 47 to 120 s each on 16 vCPUs (AMD EPYC, Intel Xeon).", "r²SCAN bands and permittivity of a strained layer in the DFT code, 2 runs (20 atoms): 62 to 120 s each on 16 vCPUs (AMD EPYC).", "r²SCAN, HSE06, dielectric-dependent hybrid and spin–orbit levels of a strained layer in the DFT code, 2 runs (20 atoms): 169 to 411 s each on 16 vCPUs (Intel Xeon).", "r²SCAN relaxation of the superlattice (120 atoms): 682 s on 16 vCPUs (Intel Xeon)."]}